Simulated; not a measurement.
{"formula": "SiP", "space_group": "R3m", "property": "relaxed structure and formation energy", "method": {"name": "r²SCAN+rVV10", "program": "dft", "known_error": "On layered crystals in our tests, it missed measured formation enthalpies by 0.08 eV per atom and volumes by 1.9% on average. Its competing phases and elements may have used any of our builds. Put on one zero, their energies agreed within 0.13 meV per atom in nine of ten, but about one magnetic run in fifty ended in another state."}, "notes": ["A learned potential took the relaxation's first steps, and DFT finished it. No distortion of lower symmetry was looked for, except any that an order of spins or orbitals brings, so the crystal may be unstable against one.", "The hull is built from a list of measured and predicted phases of these elements, in the same method. Most of those were relaxed by a learned potential and then loosely by DFT, which in a few left the potential's cell as it was.", "A label such as Si1 counts that element's sites, in the structure's order.", "The formation energy is relative to diamond Si and black P (measured enthalpies usually start from red P or else from white P, which lies higher)."], "caution": "Some of these results are doubtful; see the notes after them.", "structure": {"cell": {"a": 3.514, "c": 23.07}, "sites": [["Si", "3a", 0, 0, 0], ["Si", "3a", 0, 0, 0.1024], ["P", "3a", 0, 0, 0.29], ["P", "3a", 0, 0, 0.4791]], "relaxed_in": "r²SCAN+rVV10", "before_relaxation": {"source": "a calculated one from the Alexandria database", "space_group": "R3m", "cell": {"a": 3.53, "c": 25.247}, "sites": [["Si", "3a", 0, 0, 0], ["Si", "3a", 0, 0, 0.094], ["P", "3a", 0, 0, 0.2931], ["P", "3a", 0, 0, 0.4676]]}}, "values": {"formation_energy_eV_per_atom": -0.169, "energy_above_hull_meV_per_atom": 0, "cohesive_energy_eV_per_atom": 4.35, "band_gap_eV": 0.49, "gap_is_direct": false, "least_direct_gap_eV": 2.19, "density_g_per_cm3": 2.38, "volume_Å3_per_atom": 20.56, "magnetic_order": "none", "dimensions_of_bonding": 2, "is_polar": true, "nearest_neighbours_Å": {"Si–P": 2.26}, "neighbours": {"Si1": "3 P at 2.26 Å and 1 Si at 2.36 Å [SiP₃, with angles of 102°]", "Si2": "3 P at 2.26 Å and 1 Si at 2.36 Å [SiP₃, with angles of 102°]", "P1": "3 Si at 2.26 Å", "P2": "3 Si at 2.26 Å"}, "lowest_mixture_of_other_formulas": [{"formula": "Si3P4", "space_group": "P-43m", "share_of_atoms": 0.875, "formation_energy_eV_per_atom": -0.148, "structure_is_from": "Alexandria"}, {"formula": "Si", "share_of_atoms": 0.125}], "energy_above_that_mixture_meV_per_atom": -39}, "measured": ["Measured on SiP (Cmc21): band gap 1.71 eV.", "Measured on SiP (Cmc21): density 2.4 g/cm³ (powder).", "Measured on SiP (Cmc21): formation enthalpy -62 kJ/mol (298 K, relative to white phosphorus).", "Measured on SiP (Cmc21): formation enthalpy -15 kcal/mol.", "Measured on SiP (Cmc21): formation enthalpy -61.9 kJ/mol, or -0.321 eV/atom (298 K).", "Measured on SiP (Cmc21): volume 20.64 Å³/atom (293 K, diffraction)."], "notes_on_the_results": {"notes": ["With a gap as narrow as this crystal's, r²SCAN+rVV10 can put the wrong valley lowest, as it does in Ge.", "Through its 3 P, each Si shares corners with 6 Si (Si–P–Si 102°).", "The strongest bonds, judged by their lengths, form layers, and the shortest contact between those is P–P at 3.90 Å.", "Another structure of this formula, a measured one (COD 7229436) in space group Cmc2_1, lies 3 meV per atom below the crystal, which counts as a tie, and has nearly the same volume.", "No moments survive from a start with parallel spins.", "The band gap is indirect, from the zone-boundary point k = (0, 0, 1.5) to the zone-boundary point k = (0.5, 0, 0.5). The least direct gap lies at a point near k = (0, 0.18, 1.39). Here k is in the reciprocal axes of the conventional cell.", "In r²SCAN+rVV10, a gap as narrow as this crystal's is often half the real one, or less."]}, "run_times": {"relaxation_and_ground_state": ["The learned potential PET-MAD, first guess at the structure, which DFT may not use (4 atoms): 12 s on 4 vCPUs (AMD EPYC).", "r²SCAN+rVV10 single point (4 atoms, 121 k-points, spin-polarised): 6 s on 4 vCPUs (AMD EPYC).", "r²SCAN+rVV10 relaxation, 2 runs (4 atoms): 10 s (121 k-points, 8 steps) and 10 s (578 k-points, 4 steps) on 4 vCPUs (AMD EPYC).", "r²SCAN+rVV10 single point with band energies, 3 runs (4 atoms, 338 k-points): from 5 s (bands at 11 k-points) to 11 s (bands at 157 k-points) on 4 vCPUs (AMD EPYC), summing to 22 s.", "Together these used 4.0 vCPU-minutes."]}}